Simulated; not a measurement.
{"formula": "C12H8CuN2O4", "space_group": "Cc", "property": "electric field gradients and quadrupole couplings", "method": {"name": "r²SCAN+rVV10", "program": "dft", "known_error": "In our tests on 74 crystals, none a known magnet or with a U, 83 quadrupole couplings lay typically 10% from the measured ones, but small ones can be far off, and in four salts with nearly degenerate d orbitals Fe's Mössbauer splittings were mostly 1.6 to 3 times too large."}, "notes": ["The gradients are for atoms at rest. Vzz is the tensor's principal value of largest size. A coupling is the size of eQVzz/h, for the isotope's tabulated quadrupole moment Q (Stone, IAEA, INDC(NDS)-0833, 2021). A site's number counts its element's sites in the structure's order.", "The gradients are those of the magnetic state, whose order, uneven filling of the orbitals or slight distortion can give a site a gradient or an asymmetry that the structure's symmetry forbids. Where it makes a site's atoms differ, the largest is given. An NQR line leaves out the hyperfine field of that order, which would split it.", "Our tests had no ²H, and no ¹⁴N in a molecule. Where water or a CH₃, NH₃ or NH₄ group turns, a measured coupling is an average, and can be far smaller.", "The remaining notes are on the crystal's structure and ground state.", "r²SCAN binds monovalent Cu in oxides too weakly against divalent Cu and the metal, by about 0.1 eV for each Cu atom in our test against measurement. So it makes Cu₂O unstable against CuO and Cu, though the real one is stable.", "Without a U, the gap in r²SCAN+rVV10 of a compound with moments on an open d shell can be several times too narrow.", "r²SCAN+rVV10 can choose the wrong magnetic order, or give one to a crystal that really has none."], "caution": "Some of these results are doubtful; see the notes after them.", "structure": {"cell": {"a": 4.871, "b": 24.579, "c": 11.019, "beta": 96.58}, "sites": [["N", "4a", 0, 0.0554, 0], ["N", "4a", 0.1854, 0.325, 0.2808], ["H", "4a", 0.0488, 0.462, 0.7097], ["H", "4a", 0.1972, 0.4994, 0.9448], ["H", "4a", 0.2291, 0.277, 0.7913], ["H", "4a", 0.2976, 0.2544, 0.0309], ["H", "4a", 0.326, 0.1058, 0.0641], ["H", "4a", 0.387, 0.4281, 0.093], ["H", "4a", 0.404, 0.1922, 0.9019], ["H", "4a", 0.4555, 0.337, 0.1533], ["Cu", "4a", 0.3368, 0.3865, 0.3859], ["C", "4a", 0.2052, 0.2651, 0.1123], ["C", "4a", 0.2339, 0.0226, 0.6633], ["C", "4a", 0.2345, 0.066, 0.0725], ["C", "4a", 0.2926, 0.3109, 0.179], ["C", "4a", 0.3552, 0.0655, 0.7514], ["C", "4a", 0.3577, 0.028, 0.1542], ["C", "4a", 0.3831, 0.4938, 0.5065], ["C", "4a", 0.3912, 0.2526, 0.7589], ["C", "4a", 0.3893, 0.3167, 0.5813], ["C", "4a", 0.4882, 0.2062, 0.8206], ["C", "4a", 0.4915, 0.4667, 0.0875], ["C", "4a", 0.5001, 0.2675, 0.6523], ["O", "4a", 0.0183, 0.1711, 0.9898], ["O", "4a", 0.1093, 0.4413, 0.2912], ["O", "4a", 0.186, 0.3408, 0.6123], ["O", "4a", 0.2056, 0.1036, 0.7779]], "relaxed_in": "r²SCAN+rVV10", "starting_structure": "a measured one from the Crystallography Open Database"}, "values": {"sites": {"N1": {"Vzz_1e21_V_per_m2": -6.03, "asymmetry": 0.23, "isotope": "14N", "quadrupole_coupling_size_MHz": 2.98, "highest_NQR_line_MHz": 2.4}, "N2": {"Vzz_1e21_V_per_m2": -5.94, "asymmetry": 0.19, "isotope": "14N", "quadrupole_coupling_size_MHz": 2.94, "highest_NQR_line_MHz": 2.34}, "H1": {"Vzz_1e21_V_per_m2": 2.89, "asymmetry": 0.03, "isotope": "2H", "quadrupole_coupling_size_MHz": 0.2, "highest_NQR_line_MHz": 0.151}, "H2": {"Vzz_1e21_V_per_m2": 2.83, "asymmetry": 0.07, "isotope": "2H", "quadrupole_coupling_size_MHz": 0.196, "highest_NQR_line_MHz": 0.15}, "H3": {"Vzz_1e21_V_per_m2": 2.87, "asymmetry": 0.03, "isotope": "2H", "quadrupole_coupling_size_MHz": 0.199, "highest_NQR_line_MHz": 0.15}, "H4": {"Vzz_1e21_V_per_m2": 2.94, "asymmetry": 0.04, "isotope": "2H", "quadrupole_coupling_size_MHz": 0.203, "highest_NQR_line_MHz": 0.155}, "H5": {"Vzz_1e21_V_per_m2": 2.65, "asymmetry": 0.06, "isotope": "2H", "quadrupole_coupling_size_MHz": 0.183, "highest_NQR_line_MHz": 0.14}, "H6": {"Vzz_1e21_V_per_m2": 2.93, "asymmetry": 0.05, "isotope": "2H", "quadrupole_coupling_size_MHz": 0.202, "highest_NQR_line_MHz": 0.154}, "H7": {"Vzz_1e21_V_per_m2": 2.67, "asymmetry": 0.09, "isotope": "2H", "quadrupole_coupling_size_MHz": 0.185, "highest_NQR_line_MHz": 0.143}, "H8": {"Vzz_1e21_V_per_m2": 2.79, "asymmetry": 0.06, "isotope": "2H", "quadrupole_coupling_size_MHz": 0.193, "highest_NQR_line_MHz": 0.147}, "Cu": {"Vzz_1e21_V_per_m2": -10.2, "asymmetry": 0.12, "Vzz_axis": "at 86° to its shortest bond (to O)", "isotope": "63Cu", "quadrupole_coupling_size_MHz": 54.0, "highest_NQR_line_MHz": 27.1}, "C1": {"Vzz_1e21_V_per_m2": 3.12, "asymmetry": 0.01}, "C2": {"Vzz_1e21_V_per_m2": 3.46, "asymmetry": 0.29}, "C3": {"Vzz_1e21_V_per_m2": 3.44, "asymmetry": 0.97}, "C4": {"Vzz_1e21_V_per_m2": 2.95, "asymmetry": 0.9}, "C5": {"Vzz_1e21_V_per_m2": 3.38, "asymmetry": 0.31}, "C6": {"Vzz_1e21_V_per_m2": 3.19, "asymmetry": 0.05}, "C7": {"Vzz_1e21_V_per_m2": 3.0, "asymmetry": 0.89}, "C8": {"Vzz_1e21_V_per_m2": 3.17, "asymmetry": 0.03}, "C9": {"Vzz_1e21_V_per_m2": 3.31, "asymmetry": 0.35}, "C10": {"Vzz_1e21_V_per_m2": 3.19, "asymmetry": 0.95}, "C11": {"Vzz_1e21_V_per_m2": 3.13, "asymmetry": 0.01}, "C12": {"Vzz_1e21_V_per_m2": 3.56, "asymmetry": 0.24}, "O1": {"Vzz_1e21_V_per_m2": 10.1, "asymmetry": 0.63, "isotope": "17O", "quadrupole_coupling_size_MHz": 6.23, "highest_NQR_line_MHz": 1.75}, "O2": {"Vzz_1e21_V_per_m2": 10.3, "asymmetry": 0.97, "isotope": "17O", "quadrupole_coupling_size_MHz": 6.4, "highest_NQR_line_MHz": 1.7}, "O3": {"Vzz_1e21_V_per_m2": -14.2, "asymmetry": 0.18, "isotope": "17O", "quadrupole_coupling_size_MHz": 8.78, "highest_NQR_line_MHz": 2.62}, "O4": {"Vzz_1e21_V_per_m2": -14.5, "asymmetry": 0.34, "isotope": "17O", "quadrupole_coupling_size_MHz": 8.99, "highest_NQR_line_MHz": 2.64}}}, "ground_state": {"method": "r²SCAN+rVV10", "program": "dft", "energy_above_hull_meV_per_atom": 248, "magnetic_order": "antiferromagnetic", "kind_of_order_is_decided_in_this_method": false}, "notes_on_the_results": {"notes": ["Among the atoms of Cu, Vzz lies along 2 different directions.", "By Löwdin's projections, Cu's d orbitals hold 9.30 electrons, and dxy + dx²−y² − (dxz + dyz)/2 − dz² is −0.58, with z along the axis of Vzz. These counts move charge from anions to cations, so they compare only between sites with like neighbours, and to about 0.03 electron. A positive imbalance makes Vzz more positive, but uneven p orbitals, which aren't counted, often outweigh it.", "Where the asymmetry is near 1, Vzz's sign and axis say little.", "The remaining notes are on the crystal's structure and ground state.", "The magnetic order is undecided, since the lowest states are too close to rank with confidence.", "The gap depends on the order: in r²SCAN+rVV10 and on the same k-points, another state, with a net moment of 1.0 μB per formula unit, has a gap that is 0.07 eV narrower."]}, "run_times": {"this_property": ["r²SCAN+rVV10 single point with electric field gradients (54 atoms, 81 k-points, spin-polarised): 3.7 min on 16 vCPUs (AMD EPYC).", "r²SCAN+rVV10 single point (54 atoms, 81 k-points, spin-polarised): 5.5 min on 16 vCPUs (AMD EPYC).", "Together these used 2.5 vCPU-hours."]}}